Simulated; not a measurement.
{"subject": "Segregation of C in place of Si to the (211) twin boundary of WSi2 (C11b)", "series": ["Guests in place of Si at the (211) twin boundary of WSi2 (C11b), in which the guest changes", "C in place of Si at the grain boundaries of WSi2 (C11b), in which the boundary changes"], "method": "Plane-wave PAW r²SCAN, at a cutoff of 390 eV, with no spin–orbit coupling, zero-point energy or entropy. The periodic cell has 162 sites and one guest for every 0.85 nm² of the boundary, 8.4 Å from its images. Its size is fixed, and its second boundary, whose atoms are held, is 12.9 Å away. The learned potential PET-MAD proposed forms at the boundary from 47 starts. r²SCAN relaxed 6 of those forms, mostly the likeliest to be lowest. The perfect crystal, in a cell of 81 sites, was searched likewise. Throughout, the perfect crystal included, the guest replaces one Si atom. It may prefer another sort of site, which isn't compared here. A guest beside a vacancy wasn't tried, and a large one may lie lower there. Relaxations ran to 0.015 eV/Å, looser than the program's default, on 4 k-points with a Gaussian smearing of 0.25 eV. Each energy is a single point on 27 k-points, at a smearing of 0.15 eV, with a search for lower electronic states, extrapolated to no smearing. In those the program solves a few k-points and interpolates to the rest, which isn't its default, and the search's trials take a coarser mesh. The other cells' meshes are about as dense. The other methods are such single points on r²SCAN's lowest structures, scaled to their own volume of WSi2: PBEsol (390 eV, lengths × 0.9988) and RPBE (390 eV, lengths × 1.011). Neighbours are an element's atoms up to 1.25 times as far as its nearest. A segregation energy is a form's energy less that of the guest's lowest form in the perfect crystal, so a negative one means that the boundary binds it. The perfect crystal's lowest form was also relaxed in r²SCAN in a cell of 432 sites. That changes its lowest energy by -0.02 eV in r²SCAN, -0.01 eV in PBEsol and -0.01 eV in RPBE, and the segregation energies count from there. Whether the guest would dissolve or precipitate isn't tested.", "known_errors": "In our tests on 6 cases in conducting compounds, twice the area moved the lowest segregation energy by 0.03 eV on average (3% of the mean size, and at most 0.05 eV), and the change in the work of separation by 0.02 eV on average (2% of the mean size, and at most 0.03 eV). Harder searches on other potentials found a form over 0.05 eV lower, in the bulk or at the boundary, in 1 of 20 random cases, and on the faces in 1 of 20. The wider cells were of NiAl, RuAl and TiN, the searches were in those, ZrN and TaN, and neither had a silicide or an antisite. In MoSi2 and WSi2 a defect's energy can converge slowly with the cell's size. So a weak binding's sign may differ at a lower coverage. ", "lab_check": "Too few measurements could be compared to pass or fail our segregation energies in conducting compounds. Against the only one, a loosely measured free energy in NiAl, r²SCAN bound the guest too strongly, by 438% of the measured size.", "clean_boundary": {"method": "r²SCAN", "crystal": "C11b", "disorientation_deg": 42.16, "energy_J_m2": 1.596, "excess_volume_A": 0.22, "work_of_separation_J_m2": 3.33, "roomiest_hole_radius_A": 2.23, "roomiest_hole_radius_in_the_bulk_A": 1.74, "repeat_in_coincidence_cells": 1, "found_by": "A search of 1,173 trials on interatomic potentials, ranked by the learned PET-MAD, varied the grains' slide, the boundary's number of atoms and its repeat, at the crystal's composition. r²SCAN relaxed the lowest candidates, and this is the lowest of those that ended soundly, or the simplest that ties with it."}, "in_the_perfect_crystal": [{"form": "in place of Si", "r²SCAN": {"site_without_the_guest": {"neighbours": "9 Si at a mean 2.88 Å and 5 W at a mean 2.61 Å", "Voronoi_volume_A3": 13.4}, "guest_off_that_site_A": 0.57, "guest_to_neighbours_A": {"Si": [2.08], "W": [2.33, 2.33, 2.33, 2.33]}, "guest_Voronoi_volume_A3": 12.6, "largest_move_of_the_host_A": 0.07, "guest_Bader_charge_e": -1.32}}], "at_the_boundary": [{"form": "in place of Si, on the plane (the tightest site)", "such_places_per_nm2": 3.51, "r²SCAN": {"site_without_the_guest": {"neighbours": "5 Si at a mean 2.59 Å and 4 W at a mean 2.48 Å", "Voronoi_volume_A3": 13.2}, "guest_to_neighbours_A": {"W": [2.18, 2.18, 2.29, 2.71], "Si": [2.26, 2.26, 2.79]}, "guest_Voronoi_volume_A3": 11.7, "largest_move_of_the_host_A": 0.21, "guest_Bader_charge_e": -1.34, "segregation_energy_eV": -1.83}}, {"form": "in place of Si, on the plane (the roomiest site)", "such_places_per_nm2": 3.51, "r²SCAN": {"site_without_the_guest": {"neighbours": "7 Si at a mean 2.82 Å and 6 W at a mean 2.87 Å", "Voronoi_volume_A3": 15.3}, "guest_off_that_site_A": 1.28, "guest_to_neighbours_A": {"Si": [1.83, 1.83], "W": [2.24, 2.24, 2.67]}, "guest_Voronoi_volume_A3": 13.7, "largest_move_of_the_host_A": 0.13, "guest_Bader_charge_e": -2.27, "segregation_energy_eV": -1.8}}, {"form": "in place of Si, 0.9 Å from the plane", "such_places_per_nm2": 7.02, "r²SCAN": {"site_without_the_guest": {"neighbours": "5 Si at a mean 2.59 Å and 4 W at a mean 2.59 Å", "Voronoi_volume_A3": 13.9}, "guest_off_that_site_A": 1.23, "guest_to_neighbours_A": {"Si": [1.99, 2.29], "W": [2.05, 2.14, 2.16]}, "guest_Voronoi_volume_A3": 12.1, "largest_move_of_the_host_A": 0.46, "guest_Bader_charge_e": -1.7, "segregation_energy_eV": -1.47}}, {"form": "off its site, 0.2 Å from the plane, with one Si site left empty 2.4 Å away", "such_places_per_nm2": 7.02, "r²SCAN": {"site_without_the_guest": {"neighbours": "5 Si at a mean 2.57 Å and 5 W at a mean 2.61 Å", "Voronoi_volume_A3": 13.4}, "guest_off_that_site_A": 2.36, "guest_to_neighbours_A": {"Si": [1.88, 1.92, 1.97], "W": [2.07, 2.24]}, "guest_Voronoi_volume_A3": 10.1, "largest_move_of_the_host_A": 0.65, "guest_Bader_charge_e": -2.45, "segregation_energy_eV": -0.56}}, {"form": "in place of Si, 3.5 Å from the plane", "such_places_per_nm2": 7.02, "r²SCAN": {"site_without_the_guest": {"neighbours": "5 Si at a mean 2.58 Å and 5 W at a mean 2.60 Å", "Voronoi_volume_A3": 13.2}, "guest_off_that_site_A": 0.74, "guest_to_neighbours_A": {"Si": [1.97], "W": [2.23, 2.26, 2.28, 2.28]}, "guest_Voronoi_volume_A3": 12.0, "largest_move_of_the_host_A": 0.18, "guest_Bader_charge_e": -1.52, "segregation_energy_eV": -0.25}}, {"form": "off its site, 1.1 Å from the plane, with one Si site left empty 2.7 Å away", "such_places_per_nm2": 7.02, "r²SCAN": {"site_without_the_guest": {"neighbours": "8 Si at a mean 2.84 Å and 5 W at a mean 2.64 Å", "Voronoi_volume_A3": 13.9}, "guest_off_that_site_A": 2.69, "guest_to_neighbours_A": {"Si": [1.82, 2.06], "W": [2.0, 2.26, 2.49]}, "guest_Voronoi_volume_A3": 11.3, "largest_move_of_the_host_A": 0.63, "guest_Bader_charge_e": -1.91, "segregation_energy_eV": -0.21}}], "lowest_form": {"segregation_energy_eV": {"r²SCAN": -1.83, "PBEsol": -1.87, "RPBE": -1.75}, "agreement": "The methods agree on the sign. In r²SCAN, PBEsol and RPBE the boundary binds the guest. They span 0.12 eV, or 6% of the largest."}, "cohesion": {"method": "The cell is parted at the weakest cut that was found for the clean boundary (others may be as weak) by 13 Å of vacuum, with a dipole correction, and relaxed. The change in the work of separation is the guest's energy on the faces less that in its lowest form at the boundary (Rice and Wang's measure), so a positive one strengthens it and a negative one embrittles it. This is ideal brittle parting, with no plasticity, and it matters only as far as the guest gathers there. r²SCAN relaxed 3 of the potential's forms on the faces.", "lab_check": "Too few measurements could be compared to pass or fail our changes to cohesion in conducting compounds. r²SCAN had the right sign for 0 of 2 guests that mechanical tests find to strengthen NiAl's boundaries, or for 2 of 2 with the guest left where the cut finds it. No other compound was checked.", "with_the_guest_in_its_lowest_form_on_or_just_under_either_face": {"form": "in place of Si, in the outermost plane of a face that ends in Si", "r²SCAN": {"site_without_the_guest": {"neighbours": "2 Si at a mean 2.52 Å and 3 W at a mean 2.58 Å"}, "guest_off_that_site_A": 0.78, "guest_to_neighbours_A": {"Si": [1.9], "W": [2.09, 2.13]}, "largest_move_of_the_host_A": 0.23, "guest_Bader_charge_e": -1.6, "change_in_work_function_eV": 0.12, "segregation_energy_eV": -1.65}, "change_in_work_of_separation_eV_per_guest": {"r²SCAN": 0.19, "PBEsol": 0.35, "RPBE": 0.18}, "at_this_coverage": {"r²SCAN": {"J_m2": 0.04, "percent_of_the_clean_work": 1.1}}, "agreement": "The methods agree on the sign. In r²SCAN, PBEsol and RPBE it raises the work of separation of the boundary. They span 0.17 eV, or 49% of the largest."}, "with_the_guest_left_where_that_cut_finds_it": "the same form"}, "structure": {"about": "The lowest form at the boundary, relaxed in r²SCAN, in Å, from the guest outwards. The boundary is normal to z.", "cell": [[9.336, 3.967, 0.0], [-2.873, 7.935, 0.0], [0.0, 0.0, 25.862]], "atoms": "C 0.00 0.00 0.00; W 0.75 -1.40 1.49; W 0.75 -1.40 -1.49; Si 0.71 1.11 1.83; Si 0.71 1.11 -1.84; W -1.98 -1.16 0.00; W -0.03 2.71 0.00; Si -2.37 1.48 0.00; Si -1.41 -0.26 -2.44; Si -1.41 -0.26 2.44; Si 2.96 -0.06 1.21; Si 2.97 -0.06 -1.21; Si 2.63 -2.48 0.00; Si -1.36 -2.79 -1.98; Si -1.36 -2.79 1.98; W -1.35 2.29 2.93; W -1.35 2.29 -2.93; Si 1.49 -0.53 3.83; Si 1.49 -0.53 -3.83; W 2.92 2.51 1.56; W 2.92 2.51 -1.56; Si 0.80 -4.02 1.20; Si 0.80 -4.02 -1.20; Si -2.35 -3.69 0.00; Si -4.21 -0.04 -1.18; Si -4.21 -0.04 1.18; Si 0.76 3.68 2.44; Si 0.76 3.68 -2.44; Si 1.95 4.18 0.00; W -0.64 -1.93 4.32; W -0.64 -1.93 -4.32; Si 1.53 -3.07 3.41; Si 1.53 -3.07 -3.41; W -3.52 -1.67 -2.94; W -3.52 -1.67 2.94; Si -0.64 0.62 4.82; Si -0.64 0.62 -4.82; Si -3.50 0.90 -3.40; Si -3.50 0.90 3.40; Si 4.74 1.48 0.00; W 3.67 -1.68 2.94; W 3.67 -1.68 -2.95; W 1.50 2.03 4.32; W 1.50 2.03 -4.32; Si 3.67 0.89 3.41; Si 3.67 0.89 -3.41; W 5.03 -1.25 0.00; W -4.26 2.54 -1.56; W -4.26 2.54 1.56; Si -0.66 -4.50 3.85; Si -0.66 -4.50 -3.85; Si -2.81 -0.80 5.25; Si -2.81 -0.80 -5.25; Si -3.55 -4.24 -2.44; Si -3.55 -4.24 2.44; Si -0.66 3.16 5.25; Si -0.66 3.16 -5.25; Si 2.94 5.12 1.98; Si 2.94 5.12 -1.98; Si 3.65 3.43 3.85; Si 3.65 3.43 -3.85; Si -2.80 -3.34 4.83; Si -2.80 -3.34 -4.83; W 2.22 -2.20 5.75; W 2.22 -2.20 -5.75; Si 2.22 0.37 6.22; Si 2.22 0.37 -6.22; W -2.81 1.77 5.75; W -2.81 1.77 -5.75; Si 0.06 -1.06 6.68; Si 0.06 -1.06 -6.68; Si 1.51 4.58 4.83; Si 1.51 4.58 -4.83; Si 4.37 -0.81 5.26; Si 4.37 -0.80 -5.26; Si 0.07 -3.60 6.22; Si 0.07 -3.60 -6.22; W 0.07 1.51 7.15; W 0.07 1.51 -7.15; W -5.68 2.03 4.33; W -5.68 2.04 -4.33; W 4.37 1.77 5.76; W 4.37 1.77 -5.76; Si 2.21 2.90 6.68; Si 2.21 2.90 -6.68; W -2.08 -2.46 7.15; W -2.08 -2.46 -7.15; Si -2.08 0.11 7.65; Si -2.08 0.11 -7.65; Si -4.96 0.37 6.22; Si -4.96 0.37 -6.23; Si -2.09 -5.03 6.69; Si -2.09 -5.03 -6.69; Si 0.07 4.08 7.65; Si 0.07 4.08 -7.65; Si 2.93 -1.31 8.08; Si 2.93 -1.31 -8.08; Si -2.09 2.65 8.08; Si -2.10 2.65 -8.08; W 0.78 -2.73 8.58; W 0.78 -2.73 -8.58; Si 0.79 -0.16 9.06; Si 0.79 -0.16 -9.06; W 2.94 1.24 8.58; W 2.94 1.24 -8.58; Si 5.10 0.11 7.65; Si 5.10 0.11 -7.65; Si -4.25 -1.31 8.08; Si -4.25 -1.31 -8.08; W 2.22 5.47 7.15; W 2.22 5.47 -7.15; W -4.24 1.24 8.58; W -4.24 1.24 -8.58; Si -1.39 -1.59 9.50; Si -1.39 -1.59 -9.50; Si 0.76 2.38 9.50; Si 0.76 2.38 -9.50; Si -1.36 -4.12 9.06; Si -1.36 -4.12 -9.06; W -1.38 0.98 9.97; W -1.38 0.98 -9.97; Si 2.94 3.81 9.06; Si 2.94 3.81 -9.06; W -3.54 -2.98 9.97; W -3.54 -2.98 -9.97; W 3.64 -2.99 9.97; W 3.64 -2.99 -9.97; Si -3.49 -0.42 10.48; Si -3.49 -0.42 -10.48; Si 3.69 -0.42 10.48; Si 3.69 -0.42 -10.48; Si -1.34 3.54 10.48; Si -1.34 3.54 -10.48; Si 1.51 -1.85 10.94; Si 1.51 -1.85 -10.94; Si 5.79 -1.59 9.50; Si 5.79 -1.59 -9.50; W 1.52 0.75 11.36; W 1.52 0.75 -11.36; Si -3.51 2.12 10.94; Si -3.51 2.12 -10.94; Si 3.67 2.12 10.94; Si 3.67 2.12 -10.94; Si -0.67 -0.64 11.72; Si -0.67 -0.64 -11.72; W -0.64 -3.22 11.36; W -0.64 -3.22 -11.36; Si 1.48 3.33 11.72; Si 1.48 3.33 -11.72; W 3.67 4.72 11.36; W 3.67 4.72 -11.36; Si -2.82 -4.61 11.72; Si -2.82 -4.61 -11.72; Si -0.32 1.78 12.93; Si 2.48 -0.92 12.93; W -2.73 0.55 12.93; Si -2.47 -2.19 12.93; Si -2.55 3.05 12.93; W 2.30 -3.41 12.93; W 4.46 0.55 12.93; Si -4.70 -0.92 12.93; Si 4.71 -2.19 12.93"}, "run_times": ["relaxations with the learned potential PET-MAD, which propose the guest's sites, 3 runs (81 to 162 atoms): 125 to 311 s each on 16 vCPUs (AMD EPYC).", "r²SCAN relaxation, 20 runs (81 to 162 atoms): 43 to 835 s each on 8 vCPUs (AMD EPYC, Intel Xeon).", "r²SCAN single point, with a search for lower electronic states, in the DFT code, 4 runs (81 atoms): 179 to 336 s each on 8 vCPUs (AMD EPYC, Intel Xeon).", "PBEsol stresses of the perfect crystal, for its lattice, in the DFT code (3 atoms): 22 s on 16 vCPUs (AMD EPYC).", "PBEsol single point, with a search for lower electronic states, in the DFT code, 4 runs (81 atoms): 126 to 172 s each on 8 vCPUs (AMD EPYC, Intel Xeon).", "RPBE stresses of the perfect crystal, for its lattice, in the DFT code (3 atoms): 25 s on 16 vCPUs (AMD EPYC).", "RPBE single point, with a search for lower electronic states, in the DFT code, 4 runs (81 atoms): 102 to 153 s each on 8 vCPUs (AMD EPYC).", "r²SCAN single point, with a search for lower electronic states, in the DFT code, 8 runs (162 atoms): 331 to 938 s each on 16 vCPUs (AMD EPYC, Intel Xeon).", "PBEsol single point, with a search for lower electronic states, in the DFT code, 3 runs (162 atoms): 16 to 23 s each on one H200.", "PBEsol single point, with a search for lower electronic states, in the DFT code (162 atoms): 330 s on 16 vCPUs (AMD EPYC).", "RPBE single point, with a search for lower electronic states, in the DFT code, 3 runs (162 atoms): 19 to 30 s each on one H200.", "RPBE single point, with a search for lower electronic states, in the DFT code (162 atoms): 346 s on 16 vCPUs (AMD EPYC).", "r²SCAN single point, with a search for lower electronic states, in the DFT code (162 atoms): 39 s on one H200.", "r²SCAN relaxation (432 atoms): 22 s on one H100.", "r²SCAN single point, with a search for lower electronic states, in the DFT code, 2 runs (432 atoms): 60 to 77 s each on one H100.", "PBEsol single point, with a search for lower electronic states, in the DFT code, 2 runs (432 atoms): 23 to 32 s each on one H100.", "RPBE single point, with a search for lower electronic states, in the DFT code, 2 runs (432 atoms): 26 to 35 s each on one H100."]}